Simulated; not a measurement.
{"formula": "RbCoMnCl6", "space_group": "P1", "property": "orbital make-up of the electronic states", "method": {"name": "r²SCAN+U+rVV10 (U = 2.3 eV on Co and 1.7 eV on Mn), with Löwdin's projections of the states", "program": "our DFT code", "known_error": "In our tests on eleven compounds of Cr to Ni, VASP's U, which acts on other orbitals than our DFT code's, gave the d states 1 to 9 points more of the valence edge, in one made the lowest empty state another band's, and moved the d states' centre up by up to 0.4 eV and the anion's p down by up to 0.6 in the five where those were compared, while another choice of orbitals often changes a share by 10 to 60% of itself."}, "notes": ["Our DFT code projects the states on free atoms' orbitals, made orthogonal by Löwdin's method, and our own script averages over energy, so counts and shares are approximate.", "A shell's centre is the mean energy of the middle 80% of its filled states, over all its element's atoms, and its marks are the means around their 10% and 90% points. Its count includes its share of the bonds, so a formally empty shell has one too.", "Energies are from the valence-band top, and states are counted down to −12 eV, or −17 for Rb 4p and Cl 3p. A shell may have gaps between its marks, so its centre is a mean and needn't be a level. Weight in a distant band can pull a mark far out, and the centre too.", "The U lowers the filled states of the shell that it acts on and raises the empty ones, so these figures depend on its size.", "The shares of the highest filled and the lowest empty state are means over any states that are degenerate with them. Those within 0.3 eV can differ, since a flatter band nearby can outweigh that state.", "The rest of the states lies in shells that aren't named, such as most elements' outer s, or in no orbital, as between the atoms. Most metals' empty p shells aren't projected on, so their neighbours' counts and shares take in part of that weight.", "These states are calculated without spin–orbit coupling, which would split Rb 4p.", "The remaining notes are on the crystal's structure and ground state.", "In our tests on five chlorides and bromides, the gap in r²SCAN with a U was up to 1.5 eV too narrow.", "r²SCAN+U+rVV10 can choose the wrong magnetic order, or give one to a crystal that really has none."], "caution": "The crystal's structure or ground state is in some doubt; see the notes after the results.", "values": {"filled_shells": {"Rb 4p": {"electrons_per_atom": 6.0, "centre_eV": -9.09, "lower_mark_eV": -9.1, "upper_mark_eV": -9.1}, "Co 3d": {"electrons_per_atom": 7.2, "centre_eV": -2.99, "lower_mark_eV": -4.9, "upper_mark_eV": -0.6}, "Mn 3d": {"electrons_per_atom": 5.0, "centre_eV": -3.76, "lower_mark_eV": -4.9, "upper_mark_eV": -1.4}, "Cl 3p": {"electrons_per_atom": 5.6, "centre_eV": -2.15, "lower_mark_eV": -4.1, "upper_mark_eV": -0.7}}, "shares_within_0.3_eV_of_the_valence_band_top_percent": {"Cl 3p": 72, "Mn 3d": 20, "Co 3d": 7, "the rest": 2}, "shares_within_0.3_eV_of_the_conduction_band_bottom_percent": {"Cl 3p": 58, "Mn 3d": 38, "Co 3d": 1, "the rest": 3}, "shares_of_the_highest_filled_state_percent": {"Cl 3p": 71, "Mn 3d": 20, "Co 3d": 8, "the rest": 1}, "shares_of_the_lowest_empty_state_percent": {"Cl 3p": 57, "Mn 3d": 38, "Co 3d": 1, "the rest": 4}}, "structure": {"cell": {"a": 6.189, "b": 6.175, "c": 7.291, "alpha": 91.13, "beta": 88.47, "gamma": 62.84}, "sites": [["Rb", "1a", 0, 0, 0], ["Co", "1a", 0.3338, 0.3255, 0.5023], ["Mn", "1a", 0.676, 0.6736, 0.4989], ["Cl", "1a", 0.0089, 0.3805, 0.7062], ["Cl", "1a", 0.3745, 1.0098, 0.2948], ["Cl", "1a", 0.3819, 0.6457, 0.6855], ["Cl", "1a", 0.6443, 0.3811, 0.3135], ["Cl", "1a", 0.6467, 1.0044, 0.6777], ["Cl", "1a", 1.0043, 0.6396, 0.3192]], "relaxed_in": "r²SCAN+U+rVV10 (U = 2.3 eV on Co and 1.7 eV on Mn)", "starting_structure": "a calculated one from the Alexandria database"}, "ground_state": {"method": "r²SCAN+U+rVV10", "program": "our DFT code", "energy_above_hull_meV_per_atom": 55, "magnetic_order": "antiferromagnetic"}, "notes_on_the_results": {"notes": ["The highest energy at which Rb 4p holds most of the states is −9.04 eV, and the next band begins 4.00 eV above that.", "The remaining notes are on the crystal's structure and ground state.", "The crystal's relaxation moved far from the starting structure.", "The crystal's structure is within 0.1 Å of space group C2.", "The electrons with a U may settle in several states, and this is the lowest that a search found in this cell."]}, "run_times": {"this_property": ["Our DFT code, r²SCAN+U+rVV10 single point with density of states (18 atoms, 60 k-points, 432-point k-mesh for the density of states, spin-polarised): 6.8 min on 16 vCPUs (Intel Xeon)."]}}